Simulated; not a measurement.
{"formula": "Cs2NaMnF6", "space_group": "C2/m", "property": "magnetic ordering temperature, exchange couplings and magnons", "method": {"name": "r²SCAN+U (U = 1.7 eV on Mn) fit to collinear orders' energies, with a classical Monte Carlo", "program": "The DFT code and UppASD 6.0.2", "known_error": "On oxides and fluorides with a U it was mostly too low, and came within a quarter of the measured ordering temperature for 7 of 9 in our first test but only 1 of 11 in a second, where it gave 0.1 to 2 times the measured one, and it was far too high for a ferromagnetic iodide."}, "notes": ["These values belong to the calculated collinear order, which may well not be the real one, and another order would have others.", "The couplings are from the energies of collinear orders, with the relaxed crystal held. 14 runs were made, in cells of up to 40 atoms. The k-meshes have 16 to 30 points.", "The model leaves out anisotropy, which can hold a collinear order against a small gain.", "The Curie–Weiss temperature is much rougher than an ordering temperature, and can have the wrong sign where couplings compete.", "A coupling's neighbours are the number of such pairs that an atom of its first site has, on average.", "With the same couplings, quantum spins S would have mean-field and Curie–Weiss temperatures (S + 1)/S times as large as these classical ones.", "With a U the couplings and magnons may still be too strong. Classical spins order too low, which can hide that in the temperature.", "An element's sites are numbered as they come in the structure.", "The remaining notes are on the crystal's structure and ground state.", "In our tests on five chlorides and bromides, the gap in r²SCAN with a U was up to 1.5 eV too narrow. We have tested no fluoride, whose gap may be several eV too narrow.", "r²SCAN+U can choose the wrong magnetic order, or give one to a crystal that really has none.", "With a U, an order of the d orbitals can distort a crystal far more than it really does."], "caution": "Some of these results are doubtful; see the notes after them.", "values": {"curie_temperature_K": null, "mean_field_temperature_K": null, "curie_weiss_temperature_K": -0.06, "model_keeps_the_order": false, "magnon_bandwidth_meV": null, "mean_spins_with_what_they_induce_μB": {"Mn1": 4.0, "Mn2": 4.0}, "chief_couplings": [{"pair": "Mn1–Mn1", "distance_Å": 6.16, "neighbours": 2, "J_meV": -0.03}, {"pair": "Mn1–Mn1", "distance_Å": 6.31, "neighbours": 4, "J_meV": 0.03}, {"pair": "Mn2–Mn2", "distance_Å": 6.16, "neighbours": 2, "J_meV": -0.02}, {"pair": "Mn2–Mn2", "distance_Å": 6.31, "neighbours": 4, "J_meV": 0.0}, {"pair": "Mn1–Mn2", "distance_Å": 6.2, "neighbours": 4, "J_meV": 0.01}, {"pair": "Mn1–Mn2", "distance_Å": 6.29, "neighbours": 2, "J_meV": -0.04}, {"pair": "Mn1–Mn2", "distance_Å": 8.8, "neighbours": 4, "J_meV": 0.0}]}, "structure": {"cell": {"a": 11.012, "b": 6.161, "c": 10.757, "beta": 109.4}, "sites": [["Cs", "4i", 0.1358, 0, 0.383], ["Cs", "4i", 0.2778, 0, 0.8484], ["Na", "4i", 0.4114, 0, 0.2107], ["Mn", "2a", 0, 0, 0], ["Mn", "2d", 0, 0.5, 0.5], ["F", "4i", 0.1986, 0, 0.112], ["F", "4i", 0.3894, 0, 0.6253], ["F", "8j", 0.032, 0.2166, 0.8921], ["F", "8j", 0.1021, 0.2878, 0.6116]], "relaxed_in": "r²SCAN+U (U = 1.7 eV on Mn)", "starting_structure": "a calculated one from the Materials Project"}, "ground_state": {"method": "r²SCAN+U", "program": "dft", "energy_above_hull_meV_per_atom": 0, "magnetic_order": "ferromagnetic", "kind_of_order_is_decided_in_this_method": false}, "notes_on_the_results": {"notes": ["They are fitted to E = −Σ J e·e over pairs of unit vectors, so a positive J favours parallel spins. There are 7 couplings, out to 8.8 Å, which take in those of longer bonds. The fit misses the energies by 0.00 meV per spin, where those energies span 0.18 meV per spin. One of the orders lies 0.07 meV per spin below the calculated order.", "All of one atom's couplings add up to: Mn1 +0.04, Mn2 −0.07 meV.", "Cooled in UppASD, the model ends in a spiral or canted state, 0.07 meV per spin below this order. In that state the Mn1–Mn1 pairs at 6.16 Å that are parallel in this order have a mean cosine of −0.97, and the Mn1–Mn2 pairs at 6.29 Å that are parallel in this order have a mean cosine of −1.00.", "In a classical Monte Carlo (UppASD) the cooled state orders at 0.22 K, against 0.51 K in mean field. Since that state isn't the collinear order that was calculated, neither of its temperatures is given as a value. In one direction the order has next to no stiffness, so the Monte Carlo's figure depends much on the shape of the sample that was simulated, and isn't given as a value.", "The remaining notes are on the crystal's structure and ground state.", "The crystal's relaxation began in space group R-3m with 20 atoms in the primitive cell, and didn't keep that symmetry.", "The magnetic order is undecided, since the lowest states are too close to rank with confidence."]}, "run_times": {"this_property": ["r²SCAN+U single point, 2 runs (20 atoms, 30 k-points, spin-polarised): 21 to 24 s each on 4 vCPUs (AMD EPYC).", "r²SCAN+U single point, 12 runs (40 atoms, spin-polarised): from 14 s to 27 s (both of those: 18 k-points) on 16 vCPUs (AMD EPYC), summing to 4.4 min.", "UppASD, classical Heisenberg Monte Carlo temperature scan with the model's ground state (2 spins and 16 couplings per cell, supercells of some thousands of spins): 44 s on 16 vCPUs (AMD EPYC).", "Together these used 85 vCPU-minutes."]}}